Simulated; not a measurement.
{"material": "amorphous SiO₂/largely crystalline HfO₂ with an oxide layer of 75% Nb and 25% Lu", "family": "dipole layers between amorphous silica and largely crystalline hafnia", "design": {"dopant": "Lu", "codopant": "Nb", "share": 75}, "added_cations_1e14_per_cm2": {"Lu": 1.81, "Nb": 5.44}, "method": "Learned potentials made this structure. NEP89 quenched the two films, and PET-MAD relaxed them, and then, with every mass set to 25 u, melted the middle of the stack at 5000 K, held it at 3200 K for 4.5 ps, cooled it to 1400 K in 9 ps and then to 100 K, and relaxed it. r²SCAN at 500 eV (PAW, Γ point, dipole correction) then relaxed it for up to 12 steps, towards 0.12 eV/Å. Atoms tagged 0 stayed where the potentials put them, and those tagged 2 moved as one body. The undoped stacks' and crystalline oxides' values were calculated beforehand in the DFT code, with the same PAW files. A threshold shift is the vacuum step of a blank, which is the same stack with a layer of HfO₂, less this stack's.", "check_against_measurements": "This method missed its check: for six elements, differences between mean shifts were 0.32 V off, where 0.25 was allowed and predicting no change gives 0.44. That supports a large change's direction, and not its size. The other quantities are unchecked. No measured shift was compared for Lu. No measured shift was compared for Nb.", "limits": "There is no silicon channel, gate metal or fixed charge, and the layer was put at the interface by hand. The potentials have no explicit long-range electrostatics. PET-MAD's energies favour large dipoles more than r²SCAN's do, so it probably exaggerates differences between layers. The slab's free faces can set its gap. The melt's height is fixed by an assumed volume for each oxide, which the added thickness mostly repeats.", "note": "This is one small glass. Its step scatters from glass to glass by 0.6 to 1.2 V, depending on the layer, so only the mean of many is a prediction. A state's shares are as the DFT code divides it among the atoms, and another division would give other shares.", "zero_of_the_shifts": "The blank only adds HfO₂ to HfO₂, which should shift nothing, yet its vacuum step lies 0.26 ± 0.05 V from that of the stack with no layer, for an unknown cause. So the zero of these shifts is unsure by about that much, and those from the blank were mostly more negative than the measured ones. This layer's mean shift is negative from the blank and positive from the stack with no layer, so the calculation doesn't show which way it moves a threshold.", "threshold_shift_of_all_cells_V": {"mean": -0.07, "standard_error": 0.066, "cells": 128, "mean_from_the_stack_with_no_layer": 0.194}, "r2SCAN": {"vacuum_step_hafnia_less_silica_eV": -1.648, "slab_gap_eV": 3.669, "highest_filled_state_shares": {"O": 0.94, "Si": 0.0, "Hf": 0.04, "Nb": 0.01, "Lu": 0.01}, "lowest_empty_state_shares": {"O": 0.32, "Si": 0.01, "Hf": 0.02, "Nb": 0.65, "Lu": 0.0}, "threshold_shift_V": -0.054, "largest_force_left_eV_per_angstrom": 0.291, "dopants": {"Lu": {"effective_coordination_number": 5.66, "oxygen_bond_angstrom": 2.245, "share_of_its_oxygens_on_Si": 0.1, "share_of_its_oxygens_on_Hf": 0.4}, "Nb": {"effective_coordination_number": 4.56, "oxygen_bond_angstrom": 1.92, "share_of_its_oxygens_on_Si": 0.23, "share_of_its_oxygens_on_Hf": 0.36}}, "Si_O_Si_bridges": 45, "oxygens_on_one_Si": 6, "O_O_bonds": 0}, "structure_from_the_learned_potentials": {"cell_angstrom": [10.5, 10.5, 30.0], "elements": "O O O O O Si Si Si Si O Si Si O O O O O O O O Si Si O O Si Si O O O O Si O O Si Si O O Si O O Si Si Si Si O Si O O O O O O Si Si O O O Si O O O O O Si O O O O O Si O O Hf O Hf Hf Hf Hf O O O O O O O O O O O Hf O O O O O O O O O O O O O O Hf Hf Hf O O O O O Hf Hf Hf O O O O O Hf Hf Hf Hf Hf Hf O Hf O Hf Hf O O O O O Hf Hf O O Hf O O O O O Nb O O Lu O Lu Nb O O O Nb O Nb O Nb O O O O O O Nb O O", "tags": "01101001111001001110010101100011110000111111101110000111000000000011100122111121112121122122212112121221121221212121121212212222112211112122211211111111111111111111111111", "positions_angstrom": [[1.5, 6.109, 8.817], [8.916, 0.527, 10.024], [0.685, 6.38, 12.904], [9.453, 1.032, 5.49], [3.248, 6.611, 13.804], [4.208, 8.184, 6.495], [9.647, 2.476, 6.285], [9.914, 5.998, 11.948], [1.863, 7.345, 13.425], [3.833, 9.566, 10.684], [6.894, 4.11, 9.693], [3.072, 6.487, 8.684], [7.533, 4.379, 8.187], [9.673, 4.396, 12.031], [8.498, 3.562, 5.872], [2.8, 2.696, 7.809], [3.13, 2.889, 11.26], [0.558, 2.348, 11.943], [4.27, 10.031, 14.36], [9.347, 2.106, 7.848], [7.524, 4.675, 6.6], [9.708, 2.878, 12.679], [7.769, 8.031, 7.929], [2.407, 0.544, 12.2], [6.704, 9.218, 7.959], [0.39, 7.205, 9.163], [8.542, 6.667, 12.51], [3.265, 4.152, 5.725], [8.193, 6.123, 6.216], [9.105, 8.671, 5.689], [4.568, 3.555, 11.426], [4.214, 5.012, 12.002], [1.833, 1.346, 9.829], [7.77, 1.371, 10.854], [9.963, 10.041, 6.002], [0.976, 9.902, 5.482], [5.645, 8.907, 6.774], [2.952, 1.328, 8.674], [6.301, 0.596, 10.925], [4.836, 4.901, 14.626], [7.189, 5.8, 12.333], [2.696, 8.41, 10.634], [1.933, 1.823, 11.355], [4.583, 5.85, 13.313], [10.066, 6.598, 10.429], [2.338, 2.895, 6.253], [0.48, 0.878, 16.583], [3.426, 7.006, 10.206], [7.14, 5.334, 10.748], [3.351, 7.867, 7.848], [0.69, 3.065, 6.121], [9.98, 10.101, 7.624], [4.397, 5.188, 6.363], [5.144, 10.291, 10.058], [5.932, 9.08, 9.359], [5.906, 6.687, 12.863], [5.934, 4.643, 6.16], [2.359, 10.478, 6.097], [3.961, 5.355, 7.932], [3.424, 9.337, 5.675], [2.252, 0.192, 7.729], [2.692, 1.472, 5.503], [4.458, 0.77, 8.938], [8.807, 7.499, 6.822], [10.143, 7.243, 7.685], [4.354, 6.725, 5.748], [1.295, 8.486, 9.739], [7.194, 4.5, 13.305], [5.311, 3.718, 9.973], [9.003, 0.622, 8.405], [7.481, 0.161, 7.976], [2.187, 8.398, 12.197], [3.853, 5.037, 24.089], [5.003, 3.286, 24.514], [8.147, 8.35, 20.456], [3.568, 5.082, 16.318], [0.014, 3.333, 19.268], [8.146, 1.477, 20.35], [10.253, 3.296, 24.518], [9.627, 5.721, 16.461], [1.959, 6.288, 16.44], [1.345, 3.291, 20.875], [2.561, 3.294, 24.465], [9.608, 8.241, 17.437], [5.324, 5.037, 22.7], [9.186, 3.352, 20.783], [6.487, 5.068, 18.823], [5.323, 8.539, 22.697], [10.25, 10.295, 24.513], [5.714, 10.326, 18.928], [7.808, 10.293, 24.463], [7.85, 8.543, 22.506], [5.324, 1.54, 22.695], [4.407, 1.241, 19.581], [2.558, 10.29, 24.46], [6.685, 10.346, 20.789], [1.706, 2.02, 18.648], [2.602, 1.546, 22.505], [6.65, 3.302, 20.848], [2.601, 8.544, 22.501], [3.854, 6.507, 19.962], [5.0, 10.289, 24.51], [4.998, 6.787, 24.512], [3.839, 3.527, 20.457], [5.483, 6.984, 18.819], [1.189, 10.296, 22.987], [2.681, 1.682, 20.392], [7.852, 5.042, 22.508], [10.249, 6.792, 24.514], [1.39, 8.373, 18.666], [7.807, 6.796, 24.463], [1.573, 8.432, 14.573], [6.442, 3.29, 22.988], [5.368, 3.158, 19.184], [1.192, 3.296, 22.989], [4.371, 8.876, 19.346], [6.635, 6.78, 20.846], [7.853, 1.545, 22.507], [4.528, 6.552, 17.224], [7.81, 3.293, 24.465], [2.529, 5.116, 20.402], [3.851, 8.538, 24.086], [9.101, 8.542, 24.091], [7.943, 5.038, 20.378], [6.438, 6.789, 22.989], [9.104, 5.042, 24.092], [2.557, 6.794, 24.456], [3.856, 1.539, 24.089], [8.574, 0.045, 17.146], [0.573, 6.703, 17.651], [6.44, 10.291, 22.988], [0.073, 8.544, 22.701], [2.04, 3.562, 16.223], [2.279, 1.179, 14.81], [9.205, 10.022, 20.199], [1.147, 5.094, 18.861], [9.105, 1.545, 24.092], [2.589, 8.407, 20.247], [0.074, 1.548, 22.701], [2.602, 5.039, 22.503], [1.187, 6.793, 22.985], [9.125, 6.687, 20.061], [4.251, 3.849, 17.724], [0.073, 5.043, 22.699], [7.17, 3.928, 15.947], [8.881, 4.393, 18.544], [6.228, 3.13, 14.32], [8.168, 9.19, 14.95], [9.625, 1.626, 18.971], [9.148, 0.85, 15.108], [4.699, 2.461, 15.243], [10.389, 10.159, 18.337], [5.068, 0.541, 15.551], [8.447, 1.836, 12.253], [5.42, 2.773, 12.575], [7.649, 2.747, 10.045], [7.906, 8.858, 16.662], [1.489, 6.815, 20.947], [1.81, 10.221, 13.777], [3.762, 0.741, 17.0], [2.137, 1.804, 16.624], [6.03, 9.892, 16.851], [1.843, 10.31, 20.703], [6.874, 1.362, 14.775], [6.949, 8.57, 18.83], [7.163, 6.899, 16.925], [0.052, 10.497, 13.726], [7.974, 5.208, 17.014], [9.654, 2.731, 14.263], [6.788, 1.656, 18.798]]}, "structure_after_r2SCAN": {"cell_angstrom": [10.5, 10.5, 30.0], "elements": "O O O O O Si Si Si Si O Si Si O O O O O O O O Si Si O O Si Si O O O O Si O O Si Si O O Si O O Si Si Si Si O Si O O O O O O Si Si O O O Si O O O O O Si O O O O O Si O O Hf O Hf Hf Hf Hf O O O O O O O O O O O Hf O O O O O O O O O O O O O O Hf Hf Hf O O O O O Hf Hf Hf O O O O O Hf Hf Hf Hf Hf Hf O Hf O Hf Hf O O O O O Hf Hf O O Hf O O O O O Nb O O Lu O Lu Nb O O O Nb O Nb O Nb O O O O O O Nb O O", "tags": "01101001111001001110010101100011110000111111101110000111000000000011100122111121112121122122212112121221121221212121121212212222112211112122211211111111111111111111111111", "positions_angstrom": [[1.5, 6.109, 8.817], [8.918, 0.541, 10.021], [0.689, 6.37, 12.804], [9.453, 1.032, 5.49], [3.215, 6.635, 13.759], [4.208, 8.184, 6.495], [9.647, 2.476, 6.285], [9.888, 6.01, 11.883], [1.823, 7.36, 13.357], [3.828, 9.595, 10.694], [6.893, 4.127, 9.683], [3.072, 6.487, 8.684], [7.533, 4.379, 8.187], [9.643, 4.411, 11.915], [8.498, 3.562, 5.872], [2.8, 2.696, 7.809], [3.076, 3.017, 11.15], [0.555, 2.372, 11.907], [4.31, 9.908, 14.158], [9.347, 2.106, 7.848], [7.524, 4.675, 6.6], [9.703, 2.926, 12.62], [7.769, 8.031, 7.929], [2.533, 0.741, 12.342], [6.704, 9.218, 7.959], [0.392, 7.215, 9.146], [8.542, 6.683, 12.495], [3.265, 4.152, 5.725], [8.193, 6.123, 6.216], [9.105, 8.671, 5.689], [4.541, 3.624, 11.35], [4.216, 5.088, 11.931], [1.877, 1.273, 9.875], [7.771, 1.378, 10.856], [9.963, 10.041, 6.002], [0.976, 9.902, 5.482], [5.645, 8.907, 6.774], [2.952, 1.328, 8.674], [6.311, 0.597, 10.92], [4.823, 4.984, 14.555], [7.174, 5.843, 12.293], [2.699, 8.438, 10.606], [1.959, 1.878, 11.36], [4.578, 5.921, 13.241], [10.025, 6.627, 10.381], [2.338, 2.895, 6.253], [0.523, 1.134, 16.581], [3.427, 7.028, 10.2], [7.129, 5.377, 10.71], [3.351, 7.867, 7.848], [0.69, 3.065, 6.121], [9.98, 10.101, 7.624], [4.397, 5.188, 6.363], [5.149, 10.301, 10.06], [5.922, 9.082, 9.355], [5.903, 6.761, 12.809], [5.934, 4.643, 6.16], [2.359, 10.478, 6.097], [3.961, 5.355, 7.932], [3.424, 9.337, 5.675], [2.252, 0.192, 7.729], [2.692, 1.472, 5.503], [4.458, 0.77, 8.938], [8.807, 7.499, 6.822], [10.143, 7.243, 7.685], [4.354, 6.725, 5.748], [1.293, 8.495, 9.724], [7.167, 4.536, 13.248], [5.305, 3.758, 9.908], [9.003, 0.622, 8.405], [7.481, 0.161, 7.976], [2.187, 8.455, 12.174], [3.543, 5.307, 23.991], [4.693, 3.556, 24.416], [7.782, 8.657, 20.35], [3.419, 5.232, 16.14], [-0.277, 3.584, 19.204], [7.874, 1.669, 20.242], [9.943, 3.566, 24.42], [9.442, 5.864, 16.355], [1.775, 6.353, 16.294], [1.063, 3.561, 20.793], [2.251, 3.564, 24.366], [9.407, 8.413, 17.37], [5.014, 5.308, 22.602], [8.886, 3.591, 20.687], [6.215, 5.306, 18.695], [5.013, 8.809, 22.599], [9.94, 10.565, 24.414], [5.377, 10.6, 18.652], [7.498, 10.563, 24.365], [7.54, 8.813, 22.408], [5.014, 1.811, 22.597], [4.226, 1.493, 19.673], [2.249, 10.561, 24.362], [6.422, 10.575, 20.674], [1.575, 2.389, 18.58], [2.293, 1.816, 22.407], [6.343, 3.572, 20.75], [2.291, 8.815, 22.402], [3.536, 6.771, 19.825], [4.69, 10.56, 24.412], [4.688, 7.058, 24.414], [3.564, 3.837, 20.293], [5.19, 7.233, 18.748], [0.879, 10.566, 22.889], [2.462, 1.957, 20.335], [7.542, 5.312, 22.41], [9.939, 7.062, 24.416], [1.217, 8.565, 18.5], [7.497, 7.066, 24.365], [1.496, 8.415, 14.513], [6.132, 3.56, 22.89], [5.12, 3.375, 19.082], [0.882, 3.566, 22.891], [4.105, 9.12, 19.205], [6.275, 7.041, 20.728], [7.543, 1.815, 22.409], [4.346, 6.667, 17.109], [7.5, 3.563, 24.366], [2.221, 5.387, 20.315], [3.541, 8.809, 23.988], [8.792, 8.813, 23.993], [7.646, 5.305, 20.285], [6.128, 7.06, 22.89], [8.795, 5.312, 23.994], [2.247, 7.065, 24.358], [3.546, 1.809, 23.99], [8.476, 0.235, 17.001], [0.394, 6.887, 17.477], [6.13, 10.561, 22.89], [-0.237, 8.815, 22.603], [1.957, 3.607, 15.858], [2.654, 0.842, 15.186], [8.947, 10.254, 20.098], [0.872, 5.341, 18.755], [8.795, 1.815, 23.994], [2.327, 8.662, 20.129], [-0.235, 1.818, 22.603], [2.292, 5.31, 22.405], [0.877, 7.064, 22.886], [8.779, 6.973, 20.073], [3.958, 3.897, 17.53], [-0.237, 5.314, 22.601], [7.029, 4.036, 15.902], [8.638, 4.696, 18.489], [6.145, 3.198, 14.26], [8.176, 9.363, 14.813], [9.427, 1.847, 18.893], [9.122, 0.978, 15.015], [4.545, 2.537, 15.052], [10.202, 10.354, 18.269], [4.83, 0.612, 15.373], [8.476, 1.818, 12.256], [5.383, 2.83, 12.48], [7.642, 2.773, 10.083], [7.746, 9.034, 16.496], [1.198, 7.094, 20.847], [2.006, 10.194, 13.823], [3.961, 0.964, 17.195], [2.166, 2.05, 16.707], [5.909, 10.025, 16.624], [1.566, 10.578, 20.529], [6.749, 1.445, 14.711], [6.656, 8.809, 18.666], [7.012, 7.113, 16.69], [0.307, 10.711, 13.891], [7.763, 5.41, 16.897], [9.627, 2.87, 14.205], [6.562, 1.882, 18.685]]}, "run_times": ["melt and quench of 2 cells with the learned potential PET-MAD, 64 runs (170 atoms): 2,197 to 5,024 s each on 4 vCPUs (AMD EPYC, Intel Xeon).", "r²SCAN relaxation, 128 runs (170 atoms): 110 to 1,292 s each on 16 vCPUs (AMD EPYC, Intel Xeon).", "HSE06 single point, 4 runs (170 atoms): 473 to 808 s each on 16 vCPUs (AMD EPYC, Intel Xeon)."]}